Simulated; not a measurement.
{"formula": "La3AgMn4O12", "space_group": "P2", "property": "orbital make-up of the electronic states", "method": {"name": "r²SCAN+U (U = 1.7 eV on Mn), with Löwdin's projections of the states", "program": "our DFT code", "known_error": "In our tests on eleven compounds of Cr to Ni, VASP's U, which acts on other orbitals than our DFT code's, gave the d states 1 to 9 points more of the valence edge, in one made the lowest empty state another band's, and moved the d states' centre up by up to 0.4 eV and the anion's p down by up to 0.6 in the five where those were compared, while another choice of orbitals often changes a share by 10 to 60% of itself."}, "notes": ["Our DFT code projects the states on free atoms' orbitals, made orthogonal by Löwdin's method, and our own script averages over energy, so counts and shares are approximate.", "A shell's centre is the mean energy of the middle 80% of its filled states, over all its element's atoms, and its marks are the means around their 10% and 90% points. Its count includes its share of the bonds, so a formally empty shell has one too.", "What a shell has below the lowest energy that is counted, as in the 2s bands of N, O and F, is left out, so its count can be short.", "Energies are from the Fermi level, and states are counted down to −12 eV. A shell may have gaps between its marks, so its centre is a mean and needn't be a level. Weight in a distant band can pull a mark far out, and the centre too.", "The U lowers the filled states of the shell that it acts on and raises the empty ones, so these figures depend on its size.", "Densities of states are of both spins, and are converged to about 5%, except beside narrow peaks and in dips. Those at the Fermi level are averaged over about 0.1 eV, so beside a steep edge they take in its tail.", "The rest of the states lies in shells that aren't named, such as most elements' outer s, or in no orbital, as between the atoms. Most metals' empty p shells aren't projected on, so their neighbours' counts and shares take in part of that weight.", "The d shell of La is wide enough to take in part of the neighbours' states, so its weight in the filled states and at the Fermi level can be too high.", "The f shell of La is empty in the free atom, so its count is mixed in from other states, and its weight in the filled states and at the Fermi level depends much on the projection.", "The remaining notes are on the crystal's structure and ground state.", "r²SCAN+U can choose the wrong magnetic order, or give one to a crystal that really has none."], "caution": "The crystal's structure or ground state is in some doubt; see the notes after the results.", "values": {"filled_shells": {"Ag 4d": {"electrons_per_atom": 9.9, "centre_eV": -1.87, "lower_mark_eV": -3.5, "upper_mark_eV": -0.9}, "La 5d": {"electrons_per_atom": 1.1, "centre_eV": -3.92, "lower_mark_eV": -6.1, "upper_mark_eV": -1.9}, "La 4f": {"electrons_per_atom": 0.2, "centre_eV": -2.96, "lower_mark_eV": -5.5, "upper_mark_eV": -1.5}, "Mn 3d": {"electrons_per_atom": 4.8, "centre_eV": -4.49, "lower_mark_eV": -6.4, "upper_mark_eV": -1.5}, "O 2p": {"electrons_per_atom": 4.9, "centre_eV": -3.6, "lower_mark_eV": -6.0, "upper_mark_eV": -1.6}}, "states_at_the_fermi_level_per_eV_per_atom": 0.12, "mean_states_per_eV_per_atom_in_ranges_from_the_fermi_level": {"−1.5 to 0 eV": 0.37, "−0.3 to 0 eV": 0.15, "0 to 0.3 eV": 0.1, "0 to 1.5 eV": 0.094}, "shares_at_the_fermi_level_percent": {"Mn 3d": 54, "O 2p": 36, "Ag 4d": 1, "La 5d": 1, "the rest": 8}, "states_at_the_fermi_level_per_eV_per_atom_of_its_element": {"Ag 4d": 0.022, "La 5d": 0.006, "La 4f": 0.002, "Mn 3d": 0.32, "O 2p": 0.071}}, "structure": {"cell": {"a": 5.432, "b": 5.468, "c": 7.716, "beta": 90.37}, "sites": [["Ag", "1a", 0, -0.0029, 0], ["La", "1b", 0, 0.0034, 0.5], ["La", "1c", 0.5, 0.504, 0], ["La", "1d", 0.5, 0.5066, 0.5], ["Mn", "2e", 0.001, 0.5009, 0.2455], ["Mn", "2e", 0.4994, 0.0033, 0.7545], ["O", "1a", 0, 0.4478, 0], ["O", "1b", 0, 0.5503, 0.5], ["O", "1c", 0.5, 0.0542, 0], ["O", "1d", 0.5, 0.9592, 0.5], ["O", "2e", 0.2358, 0.7641, 0.7667], ["O", "2e", 0.2397, 0.2411, 0.2862], ["O", "2e", 0.2699, 0.2734, 0.7197], ["O", "2e", 0.279, 0.7231, 0.2352]], "relaxed_in": "r²SCAN+U (U = 1.7 eV on Mn)", "starting_structure": "a calculated one from the Alexandria database"}, "ground_state": {"method": "r²SCAN+U", "program": "our DFT code", "energy_above_hull_meV_per_atom": 33, "magnetic_order": "ferromagnetic"}, "notes_on_the_results": {"notes": ["Within 1.5 eV of the Fermi level the density of states, per eV and atom and averaged over about 0.1 eV, is highest (0.80) at −1.10 eV. Within 1.5 eV of the Fermi level it is lowest (0.078) at +1.05 eV.", "The remaining notes are on the crystal's structure and ground state.", "The electrons with a U may settle in several states, and this is the lowest that a search found in this cell.", "The crystal comes out as a metal with its U, which suits insulators: a U favours moments, and an order of charges or orbitals that would open a gap can be missed."]}, "run_times": {"this_property": ["Our DFT code, r²SCAN+U single point with density of states (20 atoms, 245 k-points, 1,296-point k-mesh for the density of states, spin-polarised): 9.6 min on 16 vCPUs (AMD EPYC)."]}}